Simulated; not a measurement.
{"step": "SiH2F2* → SiHF2* + H*", "face": "tetragonal MoSi₂(110)", "about": "Part of a network of reactions for the thermal atomic layer deposition of MoSi2 on itself. The slab was cut from the crystal at rev-vdW-DF2's lattice (a = 3.215, c = 7.867 Å), and is 6.8 Å thick, with its lowest 50% of atoms held and Mo and Si outermost. In rev-vdW-DF2 its surface energy is 8% above that of the lowest face that was tried, (112), at chemical potentials midway between those of the film's equilibria with its two neighbouring solids. In rev-vdW-DF2's tests of this slab with Cl, CO and an adatom, a finer k-mesh than the energies' moved an energy of adsorption by up to 0.005 eV (0.2%), a wider cell (where the site was the same) by 0.007 eV (0.3%), and more held layers by 0.04 eV (2.1%), where the percentages are of those energies' mean size. The film is taken to be this form of the crystal, though it may grow in another, or be amorphous.", "method": "Plane-wave PAW DFT in our DFT code. rev-vdW-DF2 made the structures and vibrations, from starts that learned potentials proposed, and r²SCAN+rVV10, optB88-vdW and RPBE are single points on those structures. optB88-vdW is close kin to rev-vdW-DF2, so their agreement shows little, and RPBE has no dispersion, so it binds large fragments too weakly. A star marks what is adsorbed. Each fragment is alone in its cell on a clean face, where a film that grows is crowded and rough. Energies are electronic, with no zero-point energy unless they say so. The slab is Mo28Si56, with its lowest 42 atoms held, in a cell of 1.25 nm² by 22.5 Å, with a dipole correction. Its k-mesh is 2×2 shifted for structures and 3×3 for energies, which are extrapolated from a Gaussian smearing of 0.2 eV. Each energy had a search for lower electronic states. rev-vdW-DF2's also tested for a magnet, and the other methods have spin only where it found one. Wavenumbers are with the slab held still, so by the reduced mass the stretch of a bond to one of its atoms is too low, by up to about half where that atom is much the lighter. Reactants and products are each at their lowest found, and apart, from runs that aren't among those timed here. For a metal complex that any cycle doses, a whole silane, H2, O2, O3 and N2O, that is only among the forms in which it lands from the gas. Free molecules and solids were relaxed in rev-vdW-DF2 too, in cells and meshes of their own, and each method has one cutoff for them and the slab. Atoms count as bonded within 1.22 times the sum of their covalent radii plus 0.1 Å, and hollows of different stacking aren't told apart.", "search": "The learned potential PET-MAD began 18 scans and 40 guesses with the bonds half made, and refined the lowest, which it also tried at 24 other places. Another learned potential climbed from 32 copies of the lowest tops. DFT tried 2 of the lowest paths, and a lower one may exist. Moves between sites and conformers are taken to be faster than the step. One calculator jumped between all these structures, which is the likely cause of any warning on its trajectory's energy.", "known_errors": ["Against 15 barriers of small molecules on Ru, Rh, Ir and NiAl, derived from measurements (three are those of functionals that match molecular beams, one of them RPBE), the mean absolute error was 0.41 eV (46% of the mean size) in rev-vdW-DF2, 0.50 (55%) in r²SCAN+rVV10, 0.35 (39%) in optB88-vdW and 0.16 (18%) in RPBE. On average rev-vdW-DF2 put the 7 from the gas 0.56 eV (77%) too low, the 5 splittings on the surface 0.29 eV (31%) too low and the 3 recombinations 0.28 eV (22%) too high. In rev-vdW-DF2, 29 differences between them of over 0.2 eV (0.87 on average) were 58% off, and 86% had the right sign. So rev-vdW-DF2 missed our pass mark (0.2 eV and 25%, with differences under 50% off and 85% right in sign). RPBE met it. Trends between faces are barely tested. No measured case had a halogen, a precursor or a large ligand, or was on Mo or a silicide.", "A random 162 steps were searched again on PET-MAD alone, about three times as hard and from another seed. In rev-vdW-DF2 its top was over 0.1 eV lower (about 14% of a typical barrier) in 24, and that much higher in 11. Only 10 of the lower ones were converged saddles that lead to the products, and those were at most 0.5 eV lower.", "As a test of the program alone, VASP made r²SCAN+rVV10 single points on the same structures for 1099 steps of smaller fragments without spin. Its barriers differed from our DFT code's by a mean 0.004 eV (0.6% of their mean size), and by at most 0.03."], "outcome": "The top is a saddle that was converged on DFT's forces, with a negative curvature along its mode. DFT relaxations from its two sides gave the structures before and after it. Those could stop at 0.05 eV/Å, so either may be a shelf and no true minimum.", "top_above_the_reactants_eV": {"rev-vdW-DF2": 0.05, "r²SCAN+rVV10": 0.07, "optB88-vdW": 0.05, "RPBE": 0.06, "range": "0.02 eV, of values near zero (0.02 eV without RPBE)"}, "top_above_the_free_molecule_eV": {"rev-vdW-DF2": -1.21, "r²SCAN+rVV10": -1.37, "optB88-vdW": -1.08, "RPBE": -0.5, "range": "0.87 eV, 84% of their mean size (0.29 eV without RPBE)", "signs": "agree"}, "reaction_energy_eV": {"rev-vdW-DF2": 0.02, "r²SCAN+rVV10": 0.13, "optB88-vdW": -0.01, "RPBE": 0.0, "range": "0.14 eV, of values near zero (0.14 eV without RPBE)", "signs": "too near zero to tell"}, "rates": {"about": "By transition-state theory, at kT/h over the highest in free energy of the top and the two sides, with no tunnelling, diffusion or count of equivalent paths. Where two fragments meet, a constant is per site, and is to be multiplied by both coverages. The adsorbate's atoms vibrate harmonically on a rigid slab, with imaginary modes and those under 50 cm⁻¹ raised to that, which understates the entropy of what is loosely bound.", "°C": [200, 300, 400], "forward": {"rev-vdW-DF2_zero_point_change_to_the_top_eV": -0.03, "rev-vdW-DF2_prefactor_over_the_top_at_300_°C_per_s": "7.1e+12", "log10_rate_constant_per_s": {"rev-vdW-DF2": [12.6, 12.7, 12.8], "r²SCAN+rVV10": [12.1, 12.4, 12.6], "optB88-vdW": [12.6, 12.7, 12.7], "RPBE": [12.5, 12.6, 12.7], "range": [0.5, 0.3, 0.2], "range_without_RPBE": [0.5, 0.3, 0.2]}}, "backward": {"rev-vdW-DF2_zero_point_change_to_the_top_eV": -0.02, "rev-vdW-DF2_prefactor_over_the_top_at_300_°C_per_s": "2.9e+12", "log10_rate_constant_per_s": {"rev-vdW-DF2": [12.3, 12.4, 12.4], "r²SCAN+rVV10": [13.0, 13.1, 13.1], "optB88-vdW": [11.9, 12.0, 12.1], "RPBE": [12.1, 12.1, 12.2], "range": [1.1, 1.1, 1.0], "range_without_RPBE": [1.1, 1.1, 1.0]}}, "from_the_gas": {"about": "Of an ideal gas that is trapped at every collision, and then either leaves or takes this step, on 15 sites a nm².", "collisions_per_site_and_s_at_10_Pa": [9800.0, 8900.0, 8200.0], "log10_chance_per_collision": {"rev-vdW-DF2": [0.0, 0.0, 0.0], "r²SCAN+rVV10": [0.0, 0.0, 0.0], "optB88-vdW": [0.0, 0.0, 0.0], "RPBE": [0.0, 0.0, -0.1], "range": [0.0, 0.0, 0.1], "range_without_RPBE": [0.0, 0.0, 0.0]}}}, "in_rev-vdW-DF2": {"apart": {"SiH2F2*": "Si to 2 Mo and 2 Si; H to 1 Mo (×2)", "SiHF2*": "Si to 1 Mo and 2 Si; H to 1 Mo", "H*": "H to 1 Mo"}, "along_the_path": {"before": {"eV_against_the_top_on_the_structures_mesh": -0.05, "parting_Si2–H3_Å": 1.84, "bonded": "Si to 2 Mo and 2 Si; H to 1 Mo (×2)"}, "top": {"eV_against_the_top_on_the_structures_mesh": 0.0, "parting_Si2–H3_Å": 2.49, "bonded": "Si to 2 Mo and 2 Si; H to 1 Mo (×2)"}, "after": {"eV_against_the_top_on_the_structures_mesh": -0.02, "parting_Si2–H3_Å": 3.18, "bonded": "Si to 1 Mo and 2 Si; H to 1 Mo (×2)"}}, "at_the_top": {"bonds_to_the_slab_Å": {"Si2–Si(s)": [2.44, 2.45], "Si2–Mo(s)": [2.64, 3.08], "H3–Mo(s)": [1.77], "H4–Mo(s)": [1.83]}, "own_bonds_Å": {"F1–Si2": 1.62, "Si2–H4": 1.76, "Si2–F5": 1.62}, "bader_charge_e": -0.6, "bader_charges_e": {"F1": -0.85, "Si2": 1.91, "H3": -0.32, "H4": -0.48, "F5": -0.85}, "work_function_eV": {"clean": 4.45, "with_it": 5.07}, "d_band_centre_of_the_bonded_atoms_when_clean_eV": -0.11, "largest_move_of_a_slab_atom_Å": 0.22, "wavenumbers_cm-1": "72i 86 97 126 185 201 249 355 400 579 788 829 952 1528 1652", "structure_Å": "F1 0.00 0.00 2.83; Si2 -1.20 0.39 1.81; H3 -1.69 -2.05 1.74; H4 -0.85 2.12 1.80; F5 -2.45 0.49 2.83; Si(s) 0.14 -0.19 -0.15; Si(s) -2.65 0.35 -0.15; Mo(s) -1.66 -2.03 -0.03; Mo(s) -0.84 2.25 -0.03"}}, "notes": ["In r²SCAN+rVV10 the top lies below the reactants or the products, so the barrier is only the rise to the higher of those."], "doubts": ["Some of these results are doubtful; see the notes after them."], "notes_on_the_results": {"doubts": ["On PET-MAD the molecule broke as it landed in 38 of 112 tries, so it probably also has a faster way to split than this one."]}, "run_times": ["a search for a fragment's poses with the learned potential PET-MAD (89 atoms): 1,207 s on 16 vCPUs (Intel Xeon).", "a search for a step's saddles with the learned potential PET-MAD (89 atoms): 820 s on 16 vCPUs (AMD EPYC).", "rev-vdW-DF2 search for a saddle and its ends in our DFT code, with the learned potential PET-MAD choosing the steps (89 atoms): 321 s on 16 vCPUs (AMD EPYC).", "rev-vdW-DF2 relaxation of a slab in our DFT code (84 atoms): 23 s on 16 vCPUs (AMD EPYC).", "rev-vdW-DF2 single point on a slab in our DFT code, with a search for lower electronic states, 3 runs (84 to 89 atoms): 35 to 704 s each on 16 vCPUs (AMD EPYC, Intel Xeon).", "r²SCAN+rVV10 single point on a slab in our DFT code, with a search for lower electronic states, 2 runs (84 to 89 atoms): 236 to 251 s each on 16 vCPUs (AMD EPYC, Intel Xeon).", "optB88-vdW single point on a slab in our DFT code, with a search for lower electronic states, 2 runs (84 to 89 atoms): 63 to 80 s each on 16 vCPUs (Intel Xeon).", "RPBE single point on a slab in our DFT code, with a search for lower electronic states, 2 runs (84 to 89 atoms): 41 to 101 s each on 16 vCPUs (AMD EPYC, Intel Xeon).", "searches for saddles and their ends with a learned potential, and not DFT (89 atoms): 19 s on one shared H100.", "rev-vdW-DF2 force constants of an adsorbate by finite differences in our DFT code (89 atoms): 906 s on 16 vCPUs (Intel Xeon)."]}